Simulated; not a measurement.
{"formula": "ZrCoSb", "space_group": "F-43m", "property": "relaxed structure and ground state", "method": {"name": "vdW-DF2", "program": "VASP 6.6.1", "in_general": "The crystal is relaxed with density functional theory in VASP, a plane-wave PAW code, using vdW-DF2, a nonlocal van der Waals functional, with spin. DFT starts from a learned potential's guess (PET-MAD or PET-OMat) where that lies near the starting structure, and from the starting structure too where the guess goes far. A few collinear magnetic orders are tried wherever a moment survives, and the relaxation keeps the starting symmetry unless such an order lowers it. All this is at 0 K, for perfectly ordered crystals, without zero-point energy, spin–orbit coupling or a Hubbard U. VASP gives the energies, forces and stresses, and our own optimiser moves the atoms and the cell, with the stress corrected for the finite cutoff."}, "structure": {"cell": {"a": 6.253}, "sites": [["Zr", "4a", 0, 0, 0], ["Co", "4c", 0.25, 0.25, 0.25], ["Sb", "4b", 0.5, 0.5, 0.5]], "relaxed_in": "vdW-DF2", "starting_structure": "a calculated one from the Open Quantum Materials Database", "before_relaxation": {"space_group": "F-43m", "cell": {"a": 6.069}, "sites": [["Zr", "4a", 0, 0, 0], ["Co", "4c", 0.25, 0.25, 0.25], ["Sb", "4b", 0.5, 0.5, 0.5]]}}, "values": {"volume_Å3_per_atom": 20.37, "density_g_per_cm3": 7.39, "formation_energy_eV_per_atom": -0.588, "band_gap_eV": 1.03, "least_direct_gap_eV": 1.64, "magnetic_order": "none"}, "notes_on_the_results": {"notes": ["Relaxed ZrCoSb: space group F-43m, 3 atoms in the primitive cell, 20.37 Å³ per atom, 7.39 g/cm³", "Neighbours: Zr has 4 Co at 2.71 Å and 6 Sb at 3.13 Å. Co has 4 Zr at 2.71 Å and 4 Sb at 2.71 Å. Sb has 4 Co at 2.71 Å and 6 Zr at 3.13 Å.", "Formation energy: −0.588 eV per atom, from hcp Zr (space group P6_3/mmc), ferromagnetic hcp Co (space group P6_3/mmc) and rhombohedral Sb (space group R-3m).", "Magnetism: no moments survive from a start with parallel spins.", "Band gap (vdW-DF2): 1.03 eV, indirect, from L to X. The least direct gap is 1.64 eV, at a point near k = (1, 0.1, 0.01). Here k is in the reciprocal axes of the conventional cell."]}, "run_times": {"this_calculation": ["The learned potential PET-OMat, first guess at the structure, which DFT may not use (3 atoms): 7 s on 4 vCPUs (Intel Xeon).", "VASP, vdW-DF2 single point, 2 runs (3 atoms): 26 s (4×4×4 k-mesh, spin-polarised, light settings) and 29 s (7×7×7 k-mesh) on 16 vCPUs.", "The learned potential PET-OMat, finite-difference Hessian to precondition DFT's relaxation (3 atoms): 8 s on 4 vCPUs (Intel Xeon).", "VASP, vdW-DF2 relaxation (3 atoms, 4×4×4 k-mesh, 3 steps): 44 s on 16 vCPUs (Intel Xeon).", "VASP, vdW-DF2 single point with band energies (3 atoms, 5×5×5 k-mesh, bands at 101 k-points): 32 s on 16 vCPUs (AMD EPYC).", "Together these used 36 vCPU-minutes."]}}